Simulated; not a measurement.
{"material": "amorphous Ca₀.₉Al₀.₁O₁.₀₅ on GaN", "family": "amorphous insulators on GaN and silicon carbide", "design": {"channel": "GaN", "host": "Ca", "guest": "Al", "share": 0.1, "nitrogen": 0}, "what": "one cell of amorphous Ca₀.₉Al₀.₁O₁.₀₅", "formula": "Al6Ca49O58", "method": "Quenched from the melt with the learned potential PET-MAD, which also gave the vibrations, and relaxed with its cell in r²SCAN (our DFT code). The gap with vibrations is from one snapshot, so its difference from the gap at rest is noisy. A gap is at Γ. It passes over one filled level for every 20 anions, and up to as many empty ones that are spread over fewer than ten atoms. Our DFT code is version 0.2.0, and VASP is version 6.6.1, in our patched build r10. PET-MAD gives forces in two ways, as the gradient of its energy and by a quicker direct prediction, which needn't agree with it. This cell was quenched with the gradient, and the glasses in the method's own check against measurements with the direct forces. The optical permittivity is from r²SCAN in VASP.", "check_against_measurements": {"summary": "Barriers for holes were compared with 18 photoemission values from three groups, mostly of simple oxides on GaN. A change of insulator within one group's values was 0.63 eV off, against 1.03 eV for predicting no change, but among the metal oxides alone it was hardly better than predicting no change. Barriers for electrons failed the same check (1.6 eV off, no better than no change), and oxynitrides, the interface's own dipole and the other properties are unchecked.", "properties": {"barrier for holes": {"bar": "missed, with an error in a change of 0.63 eV, where 0.5 was allowed and predicting no change gives 1.03", "least_change_taken_as_resolved": "0.65 eV"}}, "failed": {"barrier for electrons": "an error in a change of 1.63 eV, against a bar of 0.50 and 1.60 for predicting no change"}}, "known_limit": "Against 12 measured cases on GaN and SiC, ten of this method's conduction edges were within about 0.8 eV, as often high as low. MgO's was about 3 eV too low, and that of an oxide of Al and Ti 1.5 eV too high. So a change in the barrier for electrons between insulators was no better than predicting none.", "caveats": ["By our own rule, a cell is partly crystallised if its cations' strongest Bragg peak is over half a perfect crystal's. Glassy ones have 0.15 to 0.4 of it, and some lie between.", "The hybrid's gaps of these glasses can miss those of real films by about 2 eV either way. Silica's is 9.9 eV against a measured 8.9 (Afanas'ev and Stesmans, 2000), and MgO's barriers on GaN are 2.3 eV for holes and 0.1 for electrons, against a measured 1.2 and 2.8 (Supardan and colleagues, 2019)."], "quench_ps": 14.1, "partly_crystallised": false, "density_g_cm3": 2.98, "optical_permittivity_zz": 3.253, "gap_ev": {"r2scan": 3.477, "hse06": 4.407, "dielectric_dependent_pbe0": 5.633, "dielectric_dependent_pbe0_with_vibrations": 5.148}, "cations": {"Al": {"anions_around": 4.0, "median_bond_angstrom": 1.78}, "Ca": {"anions_around": 5.388, "median_bond_angstrom": 2.347}}, "largest_force_left_ev_angstrom": 0.036, "structure_from_learned_potential": {"lattice_angstrom": [[12.044, 0.0, 0.0], [0.0, 12.044, 0.0], [0.0, 0.0, 12.044]], "sites_fractional": [["O", 0.0794, 0.8544, 0.7517], ["O", 0.5279, 0.0064, 0.5518], ["Ca", 0.49, 0.0745, 0.3657], ["Ca", 0.9534, 0.2879, 0.1659], ["Ca", 0.6409, 0.6764, 0.2355], ["O", 0.4465, 0.2896, 0.2808], ["O", 0.8591, 0.2904, 0.9911], ["Ca", 0.5357, 0.8098, 0.574], ["Ca", 0.4604, 0.149, 0.0248], ["O", 0.5169, 0.4862, 0.823], ["Al", 0.8579, 0.4594, 0.33], ["O", 0.9753, 0.5914, 0.7756], ["O", 0.9203, 0.5432, 0.0602], ["Ca", 0.0146, 0.1932, 0.9281], ["Ca", 0.9136, 0.7534, 0.6794], ["Ca", 0.9032, 0.5074, 0.6061], ["Ca", 0.1343, 0.4654, 0.7292], ["O", 0.3056, 0.1003, 0.1286], ["Ca", 0.6359, 0.3624, 0.8819], ["O", 0.0558, 0.1929, 0.5334], ["O", 0.2986, 0.3618, 0.7351], ["O", 0.6291, 0.3747, 0.5378], ["Ca", 0.8013, 0.7509, 0.4529], ["Ca", 0.257, 0.2968, 0.1437], ["O", 0.3377, 0.7552, 0.1605], ["O", 0.2407, 0.6213, 0.733], ["Ca", 0.2666, 0.9553, 0.8145], ["Al", 0.341, 0.2849, 0.3833], ["O", 0.0484, 0.3263, 0.8107], ["O", 0.9549, 0.1491, 0.2869], ["O", 0.7062, 0.7442, 0.0753], ["O", 0.1445, 0.9469, 0.4947], ["Ca", 0.3916, 0.9373, 0.1715], ["Ca", 0.6242, 0.5618, 0.4889], ["O", 0.6636, 0.9891, 0.825], ["Ca", 0.966, 0.9325, 0.8968], ["Ca", 0.8422, 0.2155, 0.4101], ["O", 0.7658, 0.6251, 0.5922], ["O", 0.6016, 0.2482, 0.7355], ["Ca", 0.6614, 0.5843, 0.7398], ["O", 0.1068, 0.4703, 0.5498], ["O", 0.3544, 0.8481, 0.6701], ["Ca", 0.4719, 0.4003, 0.125], ["Ca", 0.09, 0.5465, 0.1353], ["O", 0.3989, 0.0745, 0.8686], ["O", 0.6083, 0.2802, 0.0496], ["O", 0.3298, 0.1517, 0.4462], ["Ca", 0.5224, 0.0724, 0.7349], ["Ca", 0.9209, 0.9884, 0.1851], ["Ca", 0.2739, 0.2128, 0.848], ["Ca", 0.0854, 0.6002, 0.4069], ["O", 0.9975, 0.4529, 0.2787], ["Ca", 0.3483, 0.469, 0.8924], ["O", 0.8708, 0.8571, 0.3125], ["Ca", 0.7726, 0.1344, 0.8798], ["O", 0.1376, 0.0146, 0.9635], ["Ca", 0.753, 0.4416, 0.0898], ["Al", 0.7033, 0.2963, 0.638], ["Ca", 0.3051, 0.54, 0.5591], ["O", 0.7378, 0.8686, 0.6123], ["Al", 0.3129, 0.643, 0.0688], ["O", 0.5977, 0.7613, 0.774], ["O", 0.573, 0.7209, 0.4037], ["Ca", 0.0502, 0.8453, 0.3735], ["O", 0.7817, 0.3516, 0.2592], ["O", 0.8243, 0.8199, 0.8288], ["O", 0.3621, 0.3732, 0.4961], ["O", 0.9611, 0.8182, 0.0462], ["O", 0.2971, 0.503, 0.1188], ["Ca", 0.9407, 0.2437, 0.6752], ["O", 0.7314, 0.5299, 0.9118], ["Ca", 0.8914, 0.7122, 0.1902], ["Ca", 0.4739, 0.3901, 0.6576], ["Ca", 0.1341, 0.8141, 0.1145], ["Ca", 0.4151, 0.6899, 0.7658], ["O", 0.5577, 0.0188, 0.1287], ["O", 0.1775, 0.6646, 0.0138], ["Al", 0.1666, 0.0722, 0.0959], ["Ca", 0.6944, 0.1524, 0.158], ["O", 0.9887, 0.7246, 0.5092], ["Ca", 0.6748, 0.9181, 0.0151], ["O", 0.2313, 0.0936, 0.6969], ["Ca", 0.3281, 0.9844, 0.5329], ["O", 0.2461, 0.6769, 0.4546], ["O", 0.1161, 0.9824, 0.2042], ["O", 0.4009, 0.6469, 0.9534], ["Ca", 0.704, 0.0299, 0.5206], ["Ca", 0.1383, 0.1038, 0.3623], ["O", 0.4884, 0.5915, 0.611], ["Ca", 0.9048, 0.4416, 0.8818], ["O", 0.1051, 0.2081, 0.089], ["O", 0.7805, 0.1836, 0.5869], ["Ca", 0.5832, 0.6294, 0.9783], ["O", 0.8782, 0.3967, 0.4605], ["O", 0.3911, 0.921, 0.3538], ["Ca", 0.114, 0.694, 0.8483], ["O", 0.0697, 0.6998, 0.2475], ["Ca", 0.0664, 0.0265, 0.6435], ["Ca", 0.3792, 0.74, 0.3461], ["Ca", 0.2357, 0.2465, 0.592], ["O", 0.361, 0.3089, 0.9871], ["Ca", 0.0626, 0.3466, 0.4241], ["Ca", 0.6139, 0.3189, 0.3602], ["Al", 0.704, 0.8635, 0.7588], ["O", 0.6701, 0.143, 0.3577], ["O", 0.2074, 0.2912, 0.3235], ["O", 0.7905, 0.5902, 0.3241], ["Ca", 0.1855, 0.7761, 0.6024], ["O", 0.934, 0.0941, 0.7921], ["O", 0.7987, 0.3768, 0.7189], ["O", 0.5918, 0.5313, 0.1396], ["O", 0.8084, 0.0456, 0.043], ["Ca", 0.8469, 0.6841, 0.955]]}, "structure_after_r2scan": {"lattice_angstrom": [[12.131, 0.015, 0.353], [0.015, 11.941, 0.133], [0.353, 0.133, 11.758]], "sites_fractional": [["O", 0.0904, 0.8441, 0.7641], ["O", 0.5395, 0.9753, 0.5033], ["Ca", 0.5109, 0.0571, 0.3272], ["Ca", 0.9428, 0.3354, 0.1504], ["Ca", 0.6372, 0.6762, 0.2512], ["O", 0.42, 0.3036, 0.2328], ["O", 0.8228, 0.285, 0.0026], ["Ca", 0.5432, 0.7992, 0.5818], ["Ca", 0.4366, 0.1793, 0.0514], ["O", 0.5327, 0.4035, 0.7677], ["Al", 0.8589, 0.4889, 0.33], ["O", 0.9766, 0.5867, 0.7898], ["O", 0.9233, 0.5059, 0.0502], ["Ca", 0.9573, 0.1664, 0.946], ["Ca", 0.9371, 0.7519, 0.702], ["Ca", 0.8928, 0.5064, 0.6128], ["Ca", 0.1261, 0.4654, 0.7293], ["O", 0.2725, 0.1169, 0.1483], ["Ca", 0.6525, 0.3168, 0.8702], ["O", 0.0651, 0.1743, 0.5436], ["O", 0.2917, 0.3596, 0.7032], ["O", 0.6368, 0.3418, 0.5215], ["Ca", 0.8074, 0.7424, 0.4788], ["Ca", 0.2285, 0.3129, 0.1529], ["O", 0.4306, 0.7425, 0.1366], ["O", 0.2466, 0.6133, 0.7461], ["Ca", 0.2554, 0.9478, 0.8489], ["Al", 0.3552, 0.2985, 0.37], ["O", 0.0453, 0.3084, 0.8184], ["O", 0.9363, 0.216, 0.296], ["O", 0.7292, 0.7516, 0.0956], ["O", 0.181, 0.9358, 0.5032], ["Ca", 0.4019, 0.9371, 0.1068], ["Ca", 0.6042, 0.5438, 0.511], ["O", 0.6504, 0.961, 0.8485], ["Ca", 0.963, 0.9204, 0.9164], ["Ca", 0.7854, 0.2591, 0.3974], ["O", 0.7433, 0.6149, 0.6056], ["O", 0.6155, 0.1868, 0.7232], ["Ca", 0.6325, 0.5622, 0.7563], ["O", 0.0876, 0.4465, 0.5543], ["O", 0.3764, 0.8695, 0.6939], ["Ca", 0.4452, 0.4375, 0.0862], ["Ca", 0.0653, 0.5855, 0.1377], ["O", 0.3902, 0.0403, 0.9285], ["O", 0.5862, 0.3032, 0.052], ["O", 0.369, 0.1694, 0.449], ["Ca", 0.5003, 0.0307, 0.7777], ["Ca", 0.9011, 0.0489, 0.2439], ["Ca", 0.2236, 0.2284, 0.8548], ["Ca", 0.0967, 0.5951, 0.4149], ["O", 0.0016, 0.4741, 0.28], ["Ca", 0.3712, 0.4553, 0.8367], ["O", 0.8574, 0.894, 0.3594], ["Ca", 0.7691, 0.0523, 0.7294], ["O", 0.1199, 0.0071, 0.9847], ["Ca", 0.7255, 0.4401, 0.0843], ["Al", 0.707, 0.2732, 0.6307], ["Ca", 0.3318, 0.5349, 0.5679], ["O", 0.7321, 0.8741, 0.6362], ["Al", 0.3382, 0.6675, 0.0527], ["O", 0.592, 0.7406, 0.8167], ["O", 0.554, 0.7072, 0.4157], ["Ca", 0.0476, 0.8622, 0.3955], ["O", 0.7678, 0.3971, 0.2613], ["O", 0.8241, 0.8134, 0.8462], ["O", 0.42, 0.4011, 0.4514], ["O", 0.003, 0.7559, 0.0265], ["O", 0.2508, 0.5619, 0.1128], ["Ca", 0.9489, 0.2374, 0.6724], ["O", 0.7154, 0.5315, 0.9196], ["Ca", 0.8844, 0.7684, 0.2073], ["Ca", 0.4738, 0.3023, 0.6244], ["Ca", 0.1352, 0.8417, 0.1154], ["Ca", 0.4039, 0.7104, 0.7941], ["O", 0.5585, 0.0361, 0.1232], ["O", 0.2677, 0.7755, 0.975], ["Al", 0.1392, 0.0876, 0.1065], ["Ca", 0.7013, 0.1674, 0.1216], ["O", 0.9882, 0.7188, 0.5226], ["Ca", 0.694, 0.928, 0.0309], ["O", 0.2522, 0.0985, 0.7073], ["Ca", 0.3536, 0.0017, 0.553], ["O", 0.2592, 0.6693, 0.4619], ["O", 0.0867, 0.997, 0.2238], ["O", 0.4277, 0.5928, 0.9538], ["Ca", 0.7205, 0.0068, 0.4706], ["Ca", 0.2273, 0.0665, 0.3391], ["O", 0.4816, 0.6128, 0.6424], ["Ca", 0.8985, 0.4246, 0.8818], ["O", 0.0834, 0.2209, 0.0755], ["O", 0.7926, 0.1643, 0.5716], ["Ca", 0.5884, 0.6624, 0.0031], ["O", 0.8678, 0.4181, 0.4609], ["O", 0.3655, 0.939, 0.3024], ["Ca", 0.1242, 0.6914, 0.8753], ["O", 0.0642, 0.7326, 0.2613], ["Ca", 0.0901, 0.022, 0.6518], ["Ca", 0.3833, 0.7539, 0.3368], ["Ca", 0.2197, 0.2523, 0.5716], ["O", 0.329, 0.3254, 0.9795], ["Ca", 0.0368, 0.3197, 0.4119], ["Ca", 0.5737, 0.3782, 0.3053], ["Al", 0.6978, 0.8355, 0.7838], ["O", 0.6934, 0.1221, 0.3138], ["O", 0.2141, 0.2972, 0.3511], ["O", 0.8054, 0.627, 0.3244], ["Ca", 0.2096, 0.7747, 0.6109], ["O", 0.9396, 0.0714, 0.7812], ["O", 0.7939, 0.3523, 0.7188], ["O", 0.5763, 0.5247, 0.176], ["O", 0.8467, 0.0267, 0.0592], ["Ca", 0.8534, 0.6597, 0.9603]]}, "run_times": ["r²SCAN and HSE06 on the channel's crystal in our DFT code (4 atoms): 11 s on 16 vCPUs (Intel Xeon).", "melt and quench of the insulator on the channel with PET-MAD, 10 runs (296 atoms): 811 to 6,843 s each on 16 vCPUs (AMD EPYC, Intel Xeon).", "r²SCAN relaxation of the stack in our DFT code, 10 runs (386 atoms): 426 to 1,309 s each on 16 vCPUs (AMD EPYC, Intel Xeon).", "melt, quench and vibrations of the glass with PET-MAD, on its energy's gradient, 6 runs (113 atoms): 3,764 to 3,976 s each on 4 vCPUs (AMD EPYC).", "r²SCAN relaxation of the glass in our DFT code, 6 runs (113 atoms): 104 to 402 s each on 16 vCPUs (AMD EPYC).", "levels of the glass in our DFT code, once with HSE06 and twice with dielectric-dependent PBE0, 6 runs (113 atoms): 264 to 480 s each on 16 vCPUs (AMD EPYC, Intel Xeon)."]}